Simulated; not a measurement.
{"formula": "BaSr2CrO5", "space_group": "I4/mcm", "property": "infrared spectrum", "method": {"name": "r²SCAN+U (U = 1 eV on Cr), from the harmonic vibrations at Γ and the Born charges, with those charges from Berry phases, and with the electronic permittivity in HSE06", "program": "dft", "known_error": "In our tests of r²SCAN on 200 measured infrared and Raman lines of 41 crystals, half of the frequencies were within 1.6% and nine in ten within 7%, soft ones worst, but no intensity was compared with a measurement; none of those tests was on a magnet."}, "notes": ["In our tests HSE06's electronic permittivity was 5% below the measured one in MnO, and 7 to 25% below PBEsol+U's in four oxides.", "By symmetry, the optical modes are 3A1g + 2B1g + 4B2g + 6Eg, seen in Raman spectra alone; 5A2u + 8Eu, seen in infrared spectra alone; and 2A1u + 3A2g + 3B1u + B2u, seen in neither.", "Only a few kinds of bond are examined in naming a mode's motion, so it may also stretch others.", "The lines are at their harmonic, transverse frequencies. Stability away from Γ wasn't calculated. Intensities are areas, averaged over directions and for a mole of the formula as it's written. A relative one has the largest as 100, and is null where symmetry forbids the line. Brackets give the direction of the field that is absorbed. Only the main shares of the kinetic energy are given.", "The remaining notes are on the crystal's structure and ground state.", "In our tests on oxides, the gap in r²SCAN with a U missed measured ones by 0.5 eV on average, and was about as often too wide as too narrow.", "r²SCAN+U can choose the wrong magnetic order, or give one to a crystal that really has none."], "caution": "Some of these results are doubtful; see the notes after them.", "values": {"infrared_active_lines": 13, "strongest_line_cm-1": 719, "its_intensity_km_per_mol": 1660, "total_intensity_km_per_mol": 6699, "highest_polar_longitudinal_frequency_cm-1": 796, "lines": [{"frequency_cm-1": 65, "symmetry": "A2g", "relative_intensity": null, "raman_active": false, "kinetic_energy": "Ba 82%, Sr 18%"}, {"frequency_cm-1": 84, "symmetry": "B1g", "relative_intensity": null, "raman_active": true, "kinetic_energy": "Sr 100%"}, {"frequency_cm-1": 85, "symmetry": "Eg", "relative_intensity": null, "raman_active": true, "kinetic_energy": "Ba 89%"}, {"frequency_cm-1": 88, "symmetry": "A2u (∥ c)", "relative_intensity": 13, "raman_active": false, "kinetic_energy": "Ba 63%, O 21%"}, {"frequency_cm-1": 104, "symmetry": "Eu (⊥ c)", "relative_intensity": 0, "raman_active": false, "kinetic_energy": "Ba 50%, Sr 40%"}, {"frequency_cm-1": 112, "symmetry": "Eg", "relative_intensity": null, "raman_active": true, "kinetic_energy": "Sr 67%, Cr 22%"}, {"frequency_cm-1": 119, "symmetry": "Eu (⊥ c)", "relative_intensity": 11, "raman_active": false, "kinetic_energy": "O 62%, Sr 22%"}, {"frequency_cm-1": 131, "symmetry": "A2g", "relative_intensity": null, "raman_active": false, "kinetic_energy": "O 64%, Sr 29%", "motion": "turns CrO₄ groups"}, {"frequency_cm-1": 135, "symmetry": "B1u", "relative_intensity": null, "raman_active": false, "kinetic_energy": "Sr 100%"}, {"frequency_cm-1": 136, "symmetry": "A1g", "relative_intensity": null, "raman_active": true, "kinetic_energy": "Sr 100%"}, {"frequency_cm-1": 146, "symmetry": "B2g", "relative_intensity": null, "raman_active": true, "kinetic_energy": "Sr 77%, Cr 20%"}, {"frequency_cm-1": 148, "symmetry": "Eu (⊥ c)", "relative_intensity": 30, "raman_active": false, "kinetic_energy": "O 55%, Sr 36%"}, {"frequency_cm-1": 152, "symmetry": "B2u", "relative_intensity": null, "raman_active": false, "kinetic_energy": "O 100%", "motion": "turns CrO₄ groups"}, {"frequency_cm-1": 154, "symmetry": "A2u (∥ c)", "relative_intensity": 55, "raman_active": false, "kinetic_energy": "O 61%, Sr 36%"}, {"frequency_cm-1": 166, "symmetry": "Eu (⊥ c)", "relative_intensity": 40, "raman_active": false, "kinetic_energy": "Sr 61%, O 28%"}, {"frequency_cm-1": 171, "symmetry": "Eg", "relative_intensity": null, "raman_active": true, "kinetic_energy": "O 55%, Cr 21%, Sr 18%", "motion": "shifts CrO₄ groups"}, {"frequency_cm-1": 178, "symmetry": "Eg", "relative_intensity": null, "raman_active": true, "kinetic_energy": "O 94%", "motion": "turns CrO₄ groups"}, {"frequency_cm-1": 188, "symmetry": "A1u", "relative_intensity": null, "raman_active": false, "kinetic_energy": "O 100%"}, {"frequency_cm-1": 211, "symmetry": "B2g", "relative_intensity": null, "raman_active": true, "kinetic_energy": "O 61%, Cr 28%", "motion": "shifts CrO₄ groups"}, {"frequency_cm-1": 212, "symmetry": "A2u (∥ c)", "relative_intensity": 20, "raman_active": false, "kinetic_energy": "O 83%"}, {"frequency_cm-1": 222, "symmetry": "A2g", "relative_intensity": null, "raman_active": false, "kinetic_energy": "Sr 53%, O 36%"}, {"frequency_cm-1": 240, "symmetry": "B1g", "relative_intensity": null, "raman_active": true, "kinetic_energy": "O 100%", "motion": "bends CrO₄ groups"}, {"frequency_cm-1": 276, "symmetry": "Eu (⊥ c)", "relative_intensity": 17, "raman_active": false, "kinetic_energy": "O 66%, Cr 32%", "motion": "bends CrO₄ groups"}, {"frequency_cm-1": 278, "symmetry": "Eu (⊥ c)", "relative_intensity": 32, "raman_active": false, "kinetic_energy": "O 98%"}, {"frequency_cm-1": 284, "symmetry": "B1u", "relative_intensity": null, "raman_active": false, "kinetic_energy": "O 100%", "motion": "bends CrO₄ groups"}, {"frequency_cm-1": 310, "symmetry": "A2u (∥ c)", "relative_intensity": 1, "raman_active": false, "kinetic_energy": "Cr 44%, O 42%", "motion": "bends CrO₄ groups"}, {"frequency_cm-1": 313, "symmetry": "Eg", "relative_intensity": null, "raman_active": true, "kinetic_energy": "O 69%, Cr 24%", "motion": "bends CrO₄ groups"}, {"frequency_cm-1": 354, "symmetry": "B2g", "relative_intensity": null, "raman_active": true, "kinetic_energy": "O 59%, Cr 29%", "motion": "bends CrO₄ groups"}, {"frequency_cm-1": 360, "symmetry": "A1u", "relative_intensity": null, "raman_active": false, "kinetic_energy": "O 100%"}, {"frequency_cm-1": 364, "symmetry": "A1g", "relative_intensity": null, "raman_active": true, "kinetic_energy": "O 100%", "motion": "bends CrO₄ groups"}, {"frequency_cm-1": 371, "symmetry": "Eu (⊥ c)", "relative_intensity": 4, "raman_active": false, "kinetic_energy": "O 86%"}, {"frequency_cm-1": 690, "symmetry": "A2u (∥ c)", "relative_intensity": 81, "raman_active": false, "kinetic_energy": "O 75%, Cr 25%", "motion": "stretches Cr–O antisymmetrically"}, {"frequency_cm-1": 704, "symmetry": "Eg", "relative_intensity": null, "raman_active": true, "kinetic_energy": "O 72%, Cr 28%", "motion": "stretches Cr–O antisymmetrically"}, {"frequency_cm-1": 713, "symmetry": "B2g", "relative_intensity": null, "raman_active": true, "kinetic_energy": "O 76%, Cr 23%", "motion": "stretches Cr–O antisymmetrically"}, {"frequency_cm-1": 719, "symmetry": "Eu (⊥ c)", "relative_intensity": 100, "raman_active": false, "kinetic_energy": "O 78%, Cr 22%", "motion": "stretches Cr–O antisymmetrically"}, {"frequency_cm-1": 780, "symmetry": "B1u", "relative_intensity": null, "raman_active": false, "kinetic_energy": "O 100%", "motion": "stretches Cr–O symmetrically"}, {"frequency_cm-1": 780, "symmetry": "A1g", "relative_intensity": null, "raman_active": true, "kinetic_energy": "O 100%", "motion": "stretches Cr–O symmetrically"}]}, "structure": {"cell": {"a": 7.003, "c": 11.361}, "sites": [["Ba", "4a", 0, 0, 0.25], ["Sr", "8h", 0.1812, 0.6812, 0], ["Cr", "4b", 0, 0.5, 0.25], ["O", "4c", 0, 0, 0], ["O", "16l", 0.1371, 0.6371, 0.3493]], "relaxed_in": "r²SCAN+U (U = 1 eV on Cr)", "starting_structure": "a calculated one from the Alexandria database"}, "ground_state": {"method": "r²SCAN+U", "program": "dft", "energy_above_hull_meV_per_atom": 0, "magnetic_order": "antiferromagnetic", "kind_of_order_is_decided_in_this_method": false}, "notes_on_the_results": {"notes": ["The second strongest line, at 690 cm⁻¹, is 81% as strong as the strongest, so a small error could make them change places.", "The Born charges, as means over directions and each element's atoms, are 2.68 for Ba, 2.64 for Sr, 3.51 for Cr and −2.30 for O. A line's dipole needn't follow from the mean Born charges, since their principal values run from 2.99 to 4.53 for Cr and from −3.41 to −1.62 for O.", "The remaining notes are on the crystal's structure and ground state.", "The magnetic order is undecided, since the lowest states are too close to rank with confidence.", "The gap depends on the order: in r²SCAN+U and on the same k-points, another state, with a net moment of 2.0 μB per formula unit, has a gap that is 0.34 eV narrower."]}, "run_times": {"this_property": ["r²SCAN+U finite-difference Γ-point phonons with their ground state (18 atoms, 75 k-points, spin-polarised): 3.4 min on 16 vCPUs (AMD EPYC).", "r²SCAN+U single point with Berry-phase polarisation, 2 runs (18 atoms, 4×4×4 k-mesh, spin-polarised): 27 to 41 s each on 4 vCPUs (AMD EPYC).", "r²SCAN+U single point with Berry-phase polarisation, 12 runs (18 atoms, 4×4×4 k-mesh, spin-polarised): 14 to 27 s each on 16 vCPUs (AMD EPYC), summing to 3.8 min.", "HSE06 single point (18 atoms, 16 k-points, spin-polarised): 75 s on 16 vCPUs (AMD EPYC).", "HSE06 DFPT permittivity and Born charges with their ground state (18 atoms, 16 k-points, further k-points of its own for the field's response, spin-polarised): 2.9 min on 32 vCPUs (AMD EPYC).", "Together these used 3.9 vCPU-hours."]}}